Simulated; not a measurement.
{"formula": "BaYAgSe3", "space_group": "Cmcm", "property": "Seebeck coefficient against doping and temperature", "of": {"carriers": "electrons"}, "method": {"name": "Boltzmann equation at a constant relaxation time, on HSE06's bands with spin–orbit coupling, as our own script fitted them to its levels and r²SCAN's", "program": "The DFT code and BoltzTraP2 26.3.1", "known_error": "In our only tests with gaps over 1 eV in r²SCAN, on three oxides and TiCoSb, whose gaps reach 2.2 eV, it fell short of all 14 measured coefficients, typically by a third. Our checks add no k-points between the lines that a note describes, so a value can occasionally be off by several times what they show, above all where many bands cross near an edge, as in a supercell."}, "notes": ["Each mass is that of one parabolic band with as many electrons and the same conductivity or Seebeck coefficient.", "The values without an axis are for grains of all orientations side by side.", "While one sign of carrier conducts, the coefficient depends on how the relaxation time changes with energy, and not on its length. The second set of values has scattering in proportion to the density of states, which in doped crystals missed measurements by more, nearly always falling short, and sometimes had the wrong sign.", "The highest power factor is sought among the dopings of 10¹⁷ to 10²¹ per cm³ that give the coefficient the carriers' own sign, and leave the Fermi level within 0.5 eV of the gap.", "Doping only moves the Fermi level in the static crystal's bands, which is crude at 10²¹ per cm³. Phonon drag and polarons are left out, and whether the crystal can be so doped or so heated isn't calculated.", "The remaining notes are on the crystal's structure and ground state.", "r²SCAN+rVV10 puts Cu's and Ag's filled d levels too high, so such a compound's gap is typically 0.6 to 1.1 eV too narrow, and can close."], "structure": {"cell": {"a": 4.253, "b": 14.098, "c": 10.678}, "sites": [["Ag", "4c", 0, 0.4682, 0.25], ["Ba", "4c", 0, 0.7503, 0.25], ["Y", "4a", 0, 0, 0], ["Se", "4c", 0, 0.0787, 0.25], ["Se", "8f", 0, 0.3629, 0.0494]], "relaxed_in": "r²SCAN+rVV10", "starting_structure": "a measured one from the Crystallography Open Database"}, "values": {"net_doping_per_cm3": [1e+18, 1e+19, 1e+20, 1e+21], "seebeck_coefficient_microvolt_per_K": {"300 K": [-444, -250, -92, -24], "600 K": [-537, -340, -159, -47], "900 K": [-593, -396, -207, -67]}, "seebeck_coefficient_with_scattering_by_density_of_states_microvolt_per_K": {"300 K": [-397, -206, -61, -5], "600 K": [-486, -290, -115, -17], "900 K": [-538, -341, -155, -30]}, "seebeck_coefficient_by_axis_microvolt_per_K": {"a": {"300 K": [-445, -252, -93, -28], "600 K": [-540, -343, -163, -54], "900 K": [-598, -401, -213, -77]}, "b": {"300 K": [-446, -252, -93, -14], "600 K": [-538, -342, -159, -29], "900 K": [-590, -392, -202, -43]}, "c": {"300 K": [-438, -245, -86, -23], "600 K": [-527, -330, -148, -40], "900 K": [-580, -382, -194, -55]}}, "conductivity_over_relaxation_time_1e18_per_ohm_m_s": {"300 K": [0.045, 0.45, 4.4, 37], "600 K": [0.044, 0.44, 4.3, 37], "900 K": [0.042, 0.42, 4.2, 36]}, "conductivity_over_relaxation_time_by_axis_1e18_per_ohm_m_s": {"a": {"300 K": [0.076, 0.76, 7.4, 70], "600 K": [0.075, 0.75, 7.4, 70], "900 K": [0.074, 0.74, 7.3, 69]}, "b": {"300 K": [0.032, 0.32, 3.2, 25], "600 K": [0.032, 0.32, 3.1, 24], "900 K": [0.031, 0.31, 3.0, 22]}, "c": {"300 K": [0.027, 0.27, 2.5, 17], "600 K": [0.025, 0.25, 2.3, 17], "900 K": [0.023, 0.23, 2.2, 16]}}, "undoped_seebeck_coefficient_microvolt_per_K": {"900 K": -151}, "undoped_seebeck_coefficient_with_scattering_by_density_of_states_microvolt_per_K": {"900 K": -284}, "undoped_seebeck_coefficient_by_axis_microvolt_per_K": {"a": {"900 K": -349}, "b": {"900 K": -186}, "c": {"900 K": 284}}, "undoped_conductivity_over_relaxation_time_1e18_per_ohm_m_s": {"900 K": 2e-05}, "undoped_conductivity_over_relaxation_time_by_axis_1e18_per_ohm_m_s": {"a": {"900 K": 3.1e-05}, "b": {"900 K": 1.4e-05}, "c": {"900 K": 1.5e-05}}, "undoped_carriers_of_each_sign_per_cm3": {"900 K": 270000000000000.0}, "fermi_level_above_the_conduction_band_bottom_eV": {"300 K": [-0.07, 0.0, 0.11, 0.46], "600 K": [-0.19, -0.07, 0.09, 0.45], "900 K": [-0.34, -0.16, 0.05, 0.44]}, "conductivity_mass_in_electron_masses": {"300 K": [0.62, 0.63, 0.64, 0.75], "600 K": [0.64, 0.64, 0.66, 0.77], "900 K": [0.66, 0.66, 0.68, 0.79]}, "seebeck_mass_in_electron_masses": {"300 K": [0.68, 0.68, 0.7, 0.8], "600 K": [0.7, 0.7, 0.72, 0.78], "900 K": [0.72, 0.72, 0.73, 0.76]}, "highest_power_factor_over_relaxation_time_1e10_W_per_m_K2_s": {"300 K": 3.8, "600 K": 11, "900 K": 21}, "doping_at_that_power_factor_per_cm3": {"300 K": 5e+19, "600 K": 2e+20, "900 K": 3e+20}, "seebeck_coefficient_at_that_power_factor_microvolt_per_K": {"300 K": -127, "600 K": -124, "900 K": -130}, "gap_of_these_bands_eV": 1.97}, "ground_state": {"method": "r²SCAN+rVV10", "program": "dft", "energy_above_hull_meV_per_atom": 0, "magnetic_order": "none"}, "notes_on_the_results": {"notes": ["The bands are r²SCAN's, corrected by a fit to HSE06's own levels at 36 k-points. Near the edges the fit misses a point that is left out of it by about 1 meV, on average.", "The bands have a gap of 1.97 eV, against a gap of 1.56 eV in r²SCAN with spin–orbit coupling.", "Within 0.3 eV of their bottom, the conduction bands have minima at the zone-boundary point k = (0, 1, 0) (one valley). Here k is in the reciprocal axes of the conventional cell. Valleys with a barrier of under 15 meV between them count as one. Where two bands cross, the interpolation can make the crossing look like a valley.", "The sums count the calculated bands' states within 1.2 eV of the band edges, with BoltzTraP2's limit on the Fermi function's argument (fd._FD_XMAX) set to 60. For the second set, our script finds the mean squared velocity at each energy in bins of 0.005 meV, on up to eight randomly shifted k-meshes.", "BoltzTraP2 interpolated the bands from 310 k-points that symmetry leaves distinct, and misses further points near the edges by about 1 meV. The crystal's lattice planes lie up to 10.7 Å apart, so each k-point near a band edge was put on a line of 12 across the zone, at right angles to those planes. As a check, the sums were repeated with lines of half as many, and with a Fourier series that is smoother from one line to the next, each time with other random shifts. That changes the given tables of Seebeck coefficients and conductivities by 5% or less, with a coefficient's size taken as at least 86 μV/K and at most 500.", "The undoped values hang on the gap, and the coefficient above all on the assumption that electrons and holes have the same relaxation time. At 900 K they hold only for a perfect crystal, since a real one's defects can outnumber so few carriers. At 300 and 600 K so few carriers cross the gap that they aren't given."]}, "run_times": {"this_property": ["r²SCAN single point, 2 runs (12 atoms): 15 s (48 k-points) and 25 s (144 k-points) on 4 vCPUs (AMD EPYC).", "r²SCAN single point with band energies (12 atoms, 48 k-points, bands at 52 k-points): 10 s on 16 vCPUs (AMD EPYC).", "r²SCAN single point with band energies (12 atoms, 48 k-points, bands at 8 k-points): 11 s on 4 vCPUs (AMD EPYC).", "r²SCAN+SOC single point with band energies, 6 runs (12 atoms, 48 k-points): from 17 s (bands at 6 k-points) to 4.5 min (bands at 83 k-points) on 16 vCPUs, summing to 11 min.", "Gaussian-process model of a hybrid's correction to the bands, 3 runs: 2 s each on 4 vCPUs (AMD EPYC), summing to 6 s.", "HSE06+SOC single point with band energies, 3 runs (12 atoms, 12 k-points, light settings): from 1.7 min (bands at 9 k-points) to 2.3 min (bands at 12 k-points) on 32 vCPUs (AMD EPYC), summing to 5.7 min.", "BoltzTraP2, band interpolation and Boltzmann transport, 3 runs (12 atoms, 9 bands): from 9 s to 12 s (both of those: 310 irreducible k-points) on 4 vCPUs (AMD EPYC), summing to 31 s.", "BoltzTraP2, band interpolation and search for valleys (12 atoms, 9 bands, 150 irreducible k-points): 3 s on 4 vCPUs (AMD EPYC).", "Together these used 6.1 vCPU-hours."]}}